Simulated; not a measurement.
{"formula": "AlGeI", "space_group": "Cmcm", "property": "electric field gradients and quadrupole couplings", "method": {"name": "r²SCAN+rVV10", "program": "dft", "known_error": "In our tests on 74 crystals, 83 quadrupole couplings of various elements lay typically 10% from the measured ones, and within 25% four times in five, though small ones can be far off."}, "notes": ["The gradients are for atoms at rest. Vzz is the tensor's principal value of largest size. A coupling is the size of eQVzz/h, for the isotope's tabulated quadrupole moment Q (Stone, IAEA, INDC(NDS)-0833, 2021).", "Spin–orbit coupling is left out, which can move the gradients at and beside I. In our tests it moved some heavy elements' by next to nothing, and Bi's in Bi₂Se₃ by over half."], "caution": "The crystal's structure or ground state is in some doubt; see the notes after the results.", "structure": {"cell": {"a": 4.281, "b": 21.168, "c": 4}, "sites": [["Al", "4c", 0, 0.0912, 0.25], ["Ge", "4c", 0, 0.5347, 0.25], ["I", "4c", 0, 0.8222, 0.25]], "relaxed_in": "r²SCAN+rVV10", "starting_structure": "a calculated one from the Alexandria database"}, "values": {"sites": {"Al": {"Vzz_1e21_V_per_m2": -5.81, "asymmetry": 0.43, "isotope": "27Al", "quadrupole_coupling_size_MHz": 20.6, "highest_NQR_line_MHz": 5.97}, "Ge": {"Vzz_1e21_V_per_m2": -7.33, "asymmetry": 0.69, "isotope": "73Ge", "quadrupole_coupling_size_MHz": 34.7, "highest_NQR_line_MHz": 5.56}, "I": {"Vzz_1e21_V_per_m2": -40.0, "asymmetry": 0.32, "Vzz_axis": "along a", "isotope": "127I", "quadrupole_coupling_size_MHz": 666, "highest_NQR_line_MHz": 196}}}, "ground_state": {"method": "r²SCAN+rVV10", "program": "dft", "energy_above_hull_meV_per_atom": 24, "magnetic_order": "none"}, "notes_on_the_results": {"notes": ["By Löwdin's projections, I's p orbital along the axis of Vzz holds 1.92 electrons, and the two across it 1.62 each on average. These counts move charge from anions to cations, so they compare only between sites with like neighbours, and to about 0.03 electron. In our tests such counts followed large changes of a gradient, but not always those of about 10%.", "The remaining notes are on the crystal's structure and ground state.", "The crystal's relaxation began in space group P-1 with 6 atoms in the primitive cell, and ended within 0.03 Å of the higher symmetry of space group Cmcm.", "At its size, the gap in r²SCAN+rVV10 is typically 20 to 40% too narrow, by our tests, and can be under half the real one."]}, "run_times": {"this_property": ["r²SCAN+rVV10 single point with electric field gradients (6 atoms, 210 k-points): 16 s on 4 vCPUs (Intel Xeon).", "r²SCAN+rVV10 single point (6 atoms, 210 k-points): 26 s on 4 vCPUs (Intel Xeon).", "Together these used 2.8 vCPU-minutes."]}}